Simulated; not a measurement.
{"formula": "C3H9Li2NO7S", "space_group": "P-1", "property": "spin–orbit splittings at the band edges", "method": {"name": "r²SCAN with spin–orbit coupling", "program": "dft", "known_error": "In our tests on 11 semiconductors with no atom heavier than tellurium, r²SCAN's split-off energies were typically 5% under the measured ones (in Carrier and Wei, arXiv:cond-mat/0403409), while its gaps are usually too narrow, and its spin splittings have had only one test against measurement (Sakano et al., arXiv:1205.3005)."}, "notes": ["The bands, and so the gap, were made self-consistent with spin–orbit coupling, with no atom moved.", "The crystal has an inversion, which with time reversal keeps every level twofold, so no band's spins are split.", "Coordinates of k are in the reciprocal axes of the conventional cell.", "The remaining notes are on the crystal's structure and ground state.", "The gap in r²SCAN+rVV10 is typically 20 to 30% too narrow, by our tests."], "caution": "The crystal's structure or ground state is in some doubt; see the notes after the results.", "values": {"r²SCAN_gap_without_the_coupling_eV": 5.86, "r²SCAN_gap_with_the_coupling_eV": 5.86, "valence_top_at": "near k = (0.46, 0.33, 0.42)", "conduction_bottom_at": "zone-boundary point k = (0, 0, 0.5)", "valence_spin_splitting_meV": 0, "valence_spin_splitting_coefficient_α_eV_Å": 0, "conduction_spin_splitting_meV": 0, "conduction_spin_splitting_coefficient_α_eV_Å": 0}, "structure": {"cell": {"a": 5.042, "b": 9.227, "c": 9.647, "alpha": 63.76, "beta": 82.8, "gamma": 86.25}, "sites": [["Li", "2i", 0.2289, 0.249, 0.1909], ["Li", "2i", 0.2389, 0.882, 0.9109], ["C", "2i", 0.258, 0.702, 0.4609], ["C", "2i", 0.2958, 0.8131, 0.6553], ["C", "2i", 0.4389, 0.733, 0.5585], ["O", "2i", 0.0518, 0.8487, 0.6428], ["O", "2i", 0.1362, 0.1697, 0.045], ["O", "2i", 0.221, 0.476, 0.1053], ["O", "2i", 0.1968, 0.3879, 0.7824], ["O", "2i", 0.2783, 0.1119, 0.8244], ["O", "2i", 0.4204, 0.7594, 0.0898], ["O", "2i", 0.4299, 0.8398, 0.7437], ["N", "2i", 0.1771, 0.8583, 0.3352], ["H", "2i", 0.0342, 0.8449, 0.2738], ["H", "2i", 0.0536, 0.5217, 0.1333], ["H", "2i", 0.0779, 0.6398, 0.5313], ["H", "2i", 0.0975, 0.9377, 0.3786], ["H", "2i", 0.3592, 0.631, 0.4046], ["H", "2i", 0.3422, 0.9098, 0.258], ["H", "2i", 0.352, 0.5524, 0.0976], ["H", "2i", 0.3919, 0.1916, 0.5142], ["H", "2i", 0.5227, 0.6187, 0.6388], ["S", "2i", 0.2963, 0.2302, 0.8896]], "relaxed_in": "r²SCAN+rVV10", "starting_structure": "a measured one from the Crystallography Open Database"}, "ground_state": {"method": "r²SCAN+rVV10", "program": "dft", "energy_above_hull_meV_per_atom": 60, "magnetic_order": "none"}, "notes_on_the_results": {"notes": ["Without the coupling, neither edge is a threefold level that lies clear of the other bands, so no split-off energy is given.", "The remaining notes are on the crystal's structure and ground state.", "The crystal's relaxation moved far from the starting structure.", "Its volume ends 5% smaller than in the measured structure from which it began. The calculation leaves out thermal and zero-point expansion."]}, "run_times": {"this_property": ["r²SCAN single point, 2 runs (46 atoms): 7 s (36 k-points) and 18 s (112 k-points) on 16 vCPUs (AMD EPYC).", "r²SCAN single point with band energies, 2 runs (46 atoms, 36 k-points): 11 s (bands at 29 k-points) and 19 s (bands at 113 k-points) on 16 vCPUs (AMD EPYC).", "r²SCAN+SOC single point with band energies (46 atoms, 36 k-points, with a search for the band edges over many further k-points): 31 s on 16 vCPUs (AMD EPYC).", "Together these used 23 vCPU-minutes."]}}